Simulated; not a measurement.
{"what": "Modifying a surface, as before an etch: added O, on bare CoSi₂(111), ending in a Si–Co–Si trilayer", "coverage": "1 O atom in the cell, which is 0.9 per nm², or 1/9 for each (1×1) cell of the unreconstructed face", "series": "The coverage changes, through 1, 4, 9, 14, 18 and 27 in the cell.", "method": "Plane-wave PAW DFT in our DFT code, with a smooth cutoff centred on 570 eV, a shifted 3×3 mesh, a dipole correction, and Gaussian smearing of 0.2 eV, extrapolated to zero. Slabs and gases were relaxed in r²SCAN+rVV10. RPBE and rev-vdW-DF2 are single points on the r²SCAN+rVV10 structures and lattice, and of those only rev-vdW-DF2 has dispersion. The cell keeps the untreated lattice, so a modified layer can be strained. Energies have no zero-point, thermal or spin–orbit terms, and none is a barrier. Each slab's energy had a search for lower electronic states, spin-polarised ones included. Each gas is the lowest of a few shapes, in each functional's own lowest spin, which needn't be the measured ground state.", "starting_surface": "Co₂₇Si₅₄, over 109.8 Å². The slab was cut from the bulk crystal, with 3 Si–Co–Si trilayers. The lowest is held at the bulk's places.", "search": "Basin hopping with short anneals, on the learned potentials PET-MAD-XS and PET-MAD-S (1.6), which have no spin, tried 5,129 structures, with the added atoms on the surface, in its bonds and beneath it. The lowest structures with other added elements were also tried here, first on a learned potential. The surface's own atoms could move, but none was added or lost. A structure didn't count if a molecule had come off, if two like added atoms had bonded, if one lay among the held atoms, or if it stood over 6 Å above the starting top. DFT calculated 3 of them and relaxed 2, with PET-MAD-S choosing the optimiser's steps. DFT ranked them without spin, apart from the few that had a search for lower states. The lowest in this cell needn't be the real surface's form, nor one that it can reach.", "known_errors": "This surface's values haven't been checked against measurements. On elemental metals, r²SCAN+rVV10 overbound 14 measured adatoms by a mean 12% of their bonds (0.41 eV), and RPBE erred by 5%. Against nine measured enthalpies of reactions among main-group gases, the bare electronic energies were off by a mean 2% (0.16 eV) in r²SCAN+rVV10, 8% in RPBE, 5% in rev-vdW-DF2 and 2% in HSE06. Against four of tungsten's fluorides, which also lack spin–orbit coupling, r²SCAN+rVV10 overbound by a mean 7% (0.9 eV). Removal energies haven't been checked against measurements, and aren't etch rates. They can jump by several eV between coverages, with how well the hole heals. Of about 1,600 whose remaining atoms another calculation also reached, a fifth were over 10% lower with the rest in its lowest known form. RPBE's removal energies can be far below the others'. In one test each on Si, TiN and HfO₂, relaxing the slabs in RPBE at its own volume raised them by 1, 5 and 19% (up to 0.65 eV), which closed under a fifth of that difference. A second search, twice as hard and from another seed, ended over 0.05 eV a cell above or below the first in 3 of 78 plain overlayers, and in 33 of 76 rebuilt layers. Those 33 differed by a median 3% of the mean reaction energy (0.04 eV), and four by over 10%. On the same structures and one k-point, VASP differed from our DFT code by a mean 0.7% in both 173 reaction energies (0.01 eV) and 100 removal energies (0.03 eV). ", "lowest_structure_in_r²SCAN+rVV10": "The added atoms lie on the surface, and break none of its back bonds.", "reaction_energies_eV (negative is downhill)": [{"reaction": "1/2 O₂(g) → O(surface)", "mean_from_the_starting_surface": {"r²SCAN+rVV10": -2.71, "RPBE": -2.2, "rev-vdW-DF2": -2.59}, "methods_on_its_sign": "they agree"}, {"reaction": "O(g) → O(surface)", "mean_from_the_starting_surface": {"r²SCAN+rVV10": -5.55, "RPBE": -5.1, "rev-vdW-DF2": -5.67}, "methods_on_its_sign": "they agree"}, {"reaction": "H₂O(g) → O(surface) + H₂(g)", "mean_from_the_starting_surface": {"r²SCAN+rVV10": -0.23, "RPBE": 0.16, "rev-vdW-DF2": -0.17}, "methods_on_its_sign": "they disagree, though the two with dispersion agree"}], "taking_off_an_atom": {"about": "The energy to take one atom of the surface into the gas, alone or with ligands from within 5 Å. PET-MAD-S ranked up to 12 unlike atoms that have enough within that reach, mostly with only their own and the nearest others, and DFT relaxed what the easiest of those left behind. That had no further search, so each value is an upper bound on its reaction's energy in this cell. A lone atom was taken from a modified site. Bonds and moves are net changes, since a like atom can drop into the hole. Only these products were tried.", "from_this_surface": [{"leaves_as": "Co(g)", "its_unpaired_electrons_in_r²SCAN+rVV10": 3, "energy_eV": {"r²SCAN+rVV10": 5.56, "RPBE": 4.7, "rev-vdW-DF2": 5.74}, "methods_on_the_sign": "they agree", "bonds_cut": {"Co–Si": 7, "Co–O": 1}, "net_bonds_gained_by_the_rest": {"Si–O": 1}, "atoms_tried": 1, "largest_move_of_the_rest_Å": 0.98}, {"leaves_as": "CoO(g)", "its_unpaired_electrons_in_r²SCAN+rVV10": 3, "energy_eV": {"r²SCAN+rVV10": 7.12, "RPBE": 6.14, "rev-vdW-DF2": 7.16}, "methods_on_the_sign": "they agree", "bonds_cut": {"Co–Si": 7, "Co–O": 1, "Si–O": 1}, "its_ligands": "It had none of its 1 ligand, and took 1 from other atoms.", "atoms_tried": 3, "largest_move_of_the_rest_Å": 0.25}, {"leaves_as": "SiO(g)", "its_unpaired_electrons_in_r²SCAN+rVV10": 0, "energy_eV": {"r²SCAN+rVV10": 3.61, "RPBE": 2.33, "rev-vdW-DF2": 3.06}, "methods_on_the_sign": "they agree", "bonds_cut": {"Co–Si": 3, "Co–O": 1}, "its_ligands": "It had 1 of its 1 ligand already.", "atoms_tried": 5, "largest_move_of_the_rest_Å": 0.27}], "from_the_starting_surface": [{"leaves_as": "Co(g)", "its_unpaired_electrons_in_r²SCAN+rVV10": 3, "energy_eV": {"r²SCAN+rVV10": 6.18, "RPBE": 5.77, "rev-vdW-DF2": 6.63}, "methods_on_the_sign": "they agree", "bonds_cut": {"Co–Si": 7}, "atoms_tried": 1, "largest_move_of_the_rest_Å": 0.15}]}, "the_modified_layer": {"about": "All in r²SCAN+rVV10, as means over each group. For the surface's own atoms, two numbers are the values before and after the modification. Bonds are judged by distance. A back bond joins two of the starting surface's atoms, other than H and terminal groups, and counts as broken once it's 25% longer or another atom has gone into it. ICOHP (more negative for a stronger covalent bond, and not a bond energy) and the bond order ICOBI come from our DFT code's own, still provisional projection, and compare only between bonds of the same elements. Bader's charges are left out where their basins are in doubt. Löwdin's depend on the projection, and show only trends.", "added_atoms": [{"atoms": "1 O, bonded to 1 Co and 1 Si", "height_over_those_Å": 1.31, "Bader_charge_e": -1.37, "Löwdin_charge_e": -0.73, "O–Co": {"length_Å": 1.918, "ICOHP_eV": -2.47, "ICOBI": 0.34}, "O–Si": {"length_Å": 1.608, "ICOHP_eV": -9.7, "ICOBI": 0.97}}], "lowest_and_highest_added_atom_over_the_starting_top_Å": [1.12, 1.12], "mean_distance_to_the_nearest_like_added_atom_Å": {"O": 11.26}, "the_surface's_atoms": [{"atoms": "1 Co, bonded to 1 O of the added atoms", "rise_Å": 0.22, "Bader_charge_e": [-1.02, -0.45], "change_of_Löwdin_charge_e": 0.16, "back_bonds_an_atom": {"before": 7.0, "kept": 7.0}, "kept_back_bonds": {"to": "Si", "length_Å": [2.287, 2.358], "ICOHP_eV": [-2.06, -1.7], "ICOBI": [0.352, 0.302]}}, {"atoms": "1 Si, bonded to 1 O of the added atoms", "rise_Å": 0.07, "Bader_charge_e": [0.41, 1.41], "change_of_Löwdin_charge_e": 0.63, "back_bonds_an_atom": {"before": 3.0, "kept": 3.0}, "kept_back_bonds": {"to": "Co", "length_Å": [2.264, 2.285], "ICOHP_eV": [-2.43, -2.08], "ICOBI": [0.438, 0.352]}}], "broken_back_bonds_in_the_cell": 0}, "levels_eV": {"work_function_before_and_after": {"r²SCAN+rVV10": [5.33, 5.48], "RPBE": [5.05, 5.2], "rev-vdW-DF2": [5.3, 5.46]}, "its_change": {"r²SCAN+rVV10": 0.15, "RPBE": 0.15, "rev-vdW-DF2": 0.16}}, "other_structures": {"others_that_r²SCAN+rVV10_relaxed_to_within_0.01_to_0.2_eV_a_cell": 0, "some_with_other_sites_or_bonds (which needn't be the next lowest)": [{"r²SCAN+rVV10_energy_above_this_one_eV_a_cell": 0.33, "added_atoms": "1 O bonded to 2 Si. Broken bonds of the surface's own: 3. New ones: 3."}]}, "structure": {"about": "Relaxed in r²SCAN+rVV10, in Cartesian Å, and without its 36 deepest atoms.", "cell": [[11.259, 0.0, 0.0], [-5.629, 9.75, 0.0], [0.0, 0.0, 27.0]], "added": ["O 0.94 5.96 10.71"], "others": ["Si 1.99 5.35 9.65", "Si 7.53 2.15 9.60", "Si -0.02 8.76 9.60", "Si -1.97 5.38 9.60", "Si -3.76 8.67 9.59", "Si 3.76 2.16 9.56", "Si 5.64 5.41 9.56", "Si 3.78 8.66 9.55", "Si 0.02 2.15 9.55", "Co -0.02 6.51 9.15", "Co -1.84 3.26 8.94", "Co 1.88 9.72 8.94", "Co -1.89 9.74 8.93", "Co -3.75 6.51 8.93", "Co -5.62 9.74 8.93", "Co 5.66 3.23 8.91", "Co 3.75 6.48 8.85", "Co 1.90 3.26 8.85", "Si -1.85 7.57 8.16", "Si 9.38 1.08 8.15", "Si 1.87 7.56 8.14", "Si 0.02 4.35 8.14", "Si 5.64 1.08 8.13", "Si 7.51 4.33 8.13", "Si 5.65 7.58 8.12", "Si 1.88 1.07 8.12", "Si 3.81 4.30 8.12", "Si -0.01 6.51 6.72", "Si 1.88 9.74 6.64", "Si -1.87 3.25 6.64", "Si -3.74 6.50 6.64", "Si -1.87 9.74 6.64", "Si -5.63 9.75 6.63", "Si 5.65 3.24 6.61", "Si 3.76 6.50 6.57", "Si 1.88 3.24 6.57", "Co 1.85 7.57 5.86", "Co 0.00 4.36 5.86", "Co -1.86 7.57 5.86", "Co 9.38 1.09 5.85", "Co 5.64 1.08 5.84", "Co 7.52 4.33 5.84", "Co 3.76 4.33 5.84", "Co 5.64 7.59 5.83", "Co 1.88 1.07 5.83"]}, "run_times": ["r²SCAN+rVV10 relaxation of the starting surface in our DFT code, with other functionals' single points (81 atoms): 1,165 s on 16 vCPUs (AMD EPYC).", "r²SCAN+rVV10 relaxations of a gas in our DFT code, with other functionals' single points, 7 runs (1 to 3 atoms): 29 to 3,318 s each on 8 vCPUs (AMD EPYC).", "relaxations with the treatment undone, on the learned potential PET-MAD-S (1.6): 28 s on 32 vCPUs (Intel Xeon 6975P-C).", "r²SCAN+rVV10 relaxations of the surfaces that products leave behind, in our DFT code, with other functionals' single points, 2 runs (80 atoms): 651 to 2,971 s each on 32 vCPUs (Intel Xeon).", "basin hopping on the learned potentials PET-MAD-XS and PET-MAD-S (1.6), 2 runs (82 atoms): 600 to 675 s each on 16 vCPUs (AMD EPYC).", "r²SCAN+rVV10 relaxations of a coverage's candidates in our DFT code, with other functionals' single points (82 atoms): 1,223 s on 32 vCPUs (Intel Xeon).", "relaxations with a learned potential, and not DFT (82 atoms): 1 s on one shared H100."]}